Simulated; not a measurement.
{"formula": "Ca5Ga2As6", "space_group": "Pbam", "property": "point defect", "of": {"defect": "N on As's site", "site": ["As", "4g", 0.1613, 0.8185, 0]}, "method": {"name": "HSE06 supercell at one k-point, with the atoms held where r²SCAN left them after a search in PBEsol, and corrected for its size", "program": "VASP 6.6.1, with our DFT code for the band gap and the permittivities, and pydefect 0.10.1 for the correction"}, "notes": ["Charges from +2 to −2 were calculated, in a supercell of 78 atoms whose images lie 11.4 Å apart. There, at one mean-value k-point, away from Γ, VASP relaxed 20 defect structures with PBEsol, and then, with r²SCAN, the best at each charge that the defect held. A relaxation stops, often at its first step in the second functional, once it is predicted to gain under 4 meV more in the first or 8 meV in the second, and that gain is counted. One that runs out of steps may have up to 50 meV left. The size correction (after Kumagai and Oba) uses a static permittivity of 15.6 to 19.2 by axis, from our DFT code's perturbation theory with r²SCAN. That functional gives this crystal a direct gap of only 0.39 eV, so the permittivity is a rough one, from a coarse k-mesh that avoids the points of high symmetry. Of three sites it is on the one that is lowest at a charge of 0, by 0.14 and 0.47 eV in PBEsol. Its other charges were started only there, and on another site its levels may differ.", "An electron that might trap itself beside it wasn't sought. Only the nearest neighbours are listed, so longer bonds may be left out."], "caution": "The crystal's structure or ground state is in some doubt; see the notes after the results.", "values": {"host_band_gap_eV": 0.7, "stable_charges": [0], "transition_levels": []}, "structure": {"cell": {"a": 11.38, "b": 13.171, "c": 4.144}, "sites": [["Ca", "2a", 0, 0, 0], ["Ca", "4g", 0.0888, 0.2518, 0], ["Ca", "4g", 0.175, 0.5145, 0], ["Ga", "4h", 0.1723, 0.7121, 0.5], ["As", "4g", 0.1613, 0.8185, 0], ["As", "4h", 0.019, 0.407, 0.5], ["As", "4h", 0.1561, 0.0976, 0.5]], "relaxed_in": "r²SCAN", "starting_structure": "a measured one from the Crystallography Open Database"}, "ground_state": {"method": "r²SCAN", "program": "our DFT code", "energy_above_hull_meV_per_atom": 0, "magnetic_order": "none"}, "notes_on_the_results": {"notes": ["VASP then ran HSE06 on two of the defect's structures and on the perfect cell, with the atoms held. Those are the states that were stable in r²SCAN or might become so, and the hybrid hasn't tested any other charge. The valence-band top is the perfect cell's highest level, moved by r²SCAN's step from its k-point to the true top, and the gap of 0.7 eV is HSE06's by our DFT code.", "The defect is neutral at every Fermi level, with no level found in the gap. No positive state was found to be stable in the gap. No negative state was found to be stable in the gap (though the crossing (0/−2) lies only 0.15 eV inside the conduction band).", "Counting from the valence-band top, the study from r²SCAN's energies, in the same gap, has no level in the gap.", "At a charge of 0, it has 2 Ga at 2.00 Å and 3 Ca at 2.53 to 3.04 Å, where As had 2 Ga at 2.50 Å and 3 Ca at 2.98 to 3.01 Å, and lies 0.5 Å off the site, and one Ca atom has moved 0.7 Å towards the defect's site.", "The remaining notes are on the crystal's structure and ground state.", "In r²SCAN, a gap as narrow as this crystal's is often half the real one, or less."], "on_the_method": {"known_error": "This sort of defect wasn't checked systematically, but donors' levels deeper than 0.1 eV were 0.3 eV from measured ones on average, and anion vacancies' 0.5 eV."}}, "run_times": {"this_property": ["Our DFT code, r²SCAN single point (26 atoms, 20 k-points): 24 s on 4 vCPUs (AMD EPYC).", "Our DFT code, HSE06 single point with band energies (26 atoms, 24 k-points, bands at 2 k-points): 5.7 min on 32 vCPUs (AMD EPYC).", "Our DFT code, r²SCAN single point with band energies (26 atoms, 32 k-points, bands at 4 k-points): 29 s on 4 vCPUs (AMD EPYC).", "Our DFT code, r²SCAN DFPT permittivity and Born charges with their ground state (26 atoms, 12 k-points): 6.8 min on 16 vCPUs (AMD EPYC).", "Our DFT code, r²SCAN DFPT Γ-point phonons with their ground state (26 atoms, 12 k-points): 34 min on 16 vCPUs (AMD EPYC).", "pydefect, finite-size charge corrections, 26 runs: 2 to 4 s each on 4 vCPUs (AMD EPYC), summing to 72 s.", "Its runs, timed or not, include those on the perfect crystal, and the semilocal search for the defect's structures."]}}